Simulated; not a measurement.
{"material": "Ga0.75Sc0.25N with B on 12.5% of the cation sites, stress-free", "series": ["Wurtzites with 6 B on cation sites, in a cell of 48 formula units, stress-free: the host changes", "Ga0.75Sc0.25N with n B on cation sites, in a cell of 48 formula units, stress-free: the number n changes", "Ga0.75Sc0.25N with 6 X on cation sites, in a cell of 48 formula units, stress-free: the element X changes"], "method": "Plane-wave PAW DFT in our DFT code, with static nuclei, in a neutral periodic cell of 48 formula units, Ga30Sc12B6N48. Structures were searched with the learned potential PET-MAD, which also proposed the steps, and relaxed on r²SCAN+rVV10's forces at the k-point (¼, ¼, ¼). Values in r²SCAN, PBEsol and LDA are each relaxed again in that functional, on its own lattice, and HSE06's are single points on the r²SCAN+rVV10 structures. Energies, gaps and charges are taken on four k-points that include Γ, after a search for lower electronic states, which also tries spin in the main method, and in the others if the gap is narrow. A gap is between the last filled and the first empty level there, a defect's included. The smooth cutoff is centred at 570 eV, or 510 eV in HSE06. The cell's size and c/a are free, and it keeps its hexagonal shape. The cations are in one fixed quasi-random arrangement. Coordinations are Hoppe's effective ones, with their weighted bond lengths. The dopants' and vacancies' sites aren't searched again in the reversed state, so it can differ in energy. Uniform reversal is a climbing elastic band on which the columns of atoms along c are held in step. The atoms are otherwise free. A barrier is its top over the starting state. That top wasn't tested for a second unstable direction, so a lower way may lie beside it. The polarisation is half the charge that a reversal moves along c, by Berry phases. Those phases, and the images' and the reversed state's energies, are at (¼, ¼, ¼). The steepest slope is the field along c at which the band's own path would run downhill throughout. Nothing is relaxed in a field, so it only estimates the intrinsic coercive field. Real films switch by nuclei and moving walls, at lower fields. The free path holds no atoms, and its barrier depends on the cell's size. It was searched with PET-MAD, on which its way between the saddles rests. The other methods have only the saddle that is highest in the main one.", "known_errors": ["The checks against measurements give mean differences, for r²SCAN+rVV10 unless another method is named. Our marks were set beforehand. A value's is in brackets, and changes between compositions or stresses have to be within 50% of their size, with 80% going the right way.", "The polarisation, against the remanent one of AlScN, AlBN, AlYN, AlGdN, GaScN and ZnMgO films: 7% off on 15 values (mark 10%); the changes are 37% off; 6 of 6 go the right way. This met our marks.", "The steepest slope of a uniform reversal's energy against its polarisation, in stress-free cells, against alloy films' coercive fields: 4.0 times as large on 9 values (mark 50%). This missed our marks. In clamped AlScN it's 6 times. Films switch by nuclei and moving walls.", "That slope's relative changes, against those of coercive fields: the changes are 39% off; 12 of 14 go the right way. This met our marks.", "Barriers have no measured values. Other dopants weren't checked, nor the effects of vacancies.", "VASP's r²SCAN+rVV10 differs by 1% on 6 barriers (of 228 meV per formula unit on average).", "In undoped crystals, on 24 barriers (of 409 meV per formula unit on average), the differences from the RPA are 3% for r²SCAN+rVV10, 4% for r²SCAN, 8% for PBEsol, 4% for LDA and 2% for HSE06.", "The free path is searched twice, the second time harder, and the lower sound one is kept. ", "Our DFT code warns that the Berry phases' mesh is coarse, but 2×2×4 k-points changed 7 polarisations by 0.2% at most.", "Another quasi-random arrangement of the dopants changed 12 uniform barriers by 4% on average, and 19 meV per formula unit at most."], "starting_state": {"r²SCAN+rVV10": {"a_A": 3.233, "c_A": 5.014, "c_over_a": 1.551, "mean_u": 0.3844, "least_and_most_buckling_of_a_column_A": [0.36, 0.83], "volume_per_cation_site_A3": 22.69, "by_element": {"Ga": {"coordination": 3.9, "bond_A": 1.949, "bader_charge_e": 1.64}, "B": {"coordination": 3.2, "bond_A": 1.549, "bader_charge_e": 2.24}, "Sc": {"coordination": 4.0, "bond_A": 2.082, "bader_charge_e": 1.9}, "N": {"coordination": 3.0, "bond_A": 1.837, "bader_charge_e": -1.78}}}, "gap_eV": {"r²SCAN+rVV10": 2.28, "HSE06": 3.11}}, "uniform_reversal": {"by the layered hexagonal structure": {"motion": "Each buckled layer flattens, and buckles the other way.", "barrier_meV_per_formula_unit": {"r²SCAN+rVV10": 254.0, "r²SCAN": 257.2, "PBEsol": 232.1, "LDA": 229.6, "HSE06": 260.1}, "polarisation_uC_per_cm2": {"r²SCAN+rVV10": 122.3, "r²SCAN": 122.4, "PBEsol": 122.5, "LDA": 124.4}, "steepest_slope_as_a_field_there_and_back_MV_per_cm": {"r²SCAN+rVV10": [26.1, 28.0], "r²SCAN": [26.6, 28.1], "PBEsol": [24.0, 24.4], "LDA": [24.9, 25.1]}, "reversed_state's_energy_meV_per_formula_unit": {"r²SCAN+rVV10": 1.7, "r²SCAN": 5.9, "PBEsol": -7.4, "LDA": -12.1}, "r²SCAN+rVV10": {"anions'_mean_travel_against_the_cations_A": 1.144, "effective_charge_of_an_anion_over_that_travel_e": -3.03, "images": {"charge_switched_uC_per_cm2": [0.0, 3.9, 10.8, 25.8, 51.0, 82.2, 114.8, 152.7, 188.3, 218.3, 236.6, 242.6, 244.7], "energy_meV_per_formula_unit": [0.0, 7.5, 28.6, 74.1, 163.9, 235.9, 253.8, 241.7, 188.2, 97.9, 36.4, 11.3, 1.7], "largest_force_left_eV_per_A": 0.04}}, "top": {"r²SCAN+rVV10": {"a_A": 3.299, "c_A": 4.774, "c_over_a": 1.447, "mean_u": 0.4911, "least_and_most_buckling_of_a_column_A": [0.02, 0.09], "volume_per_cation_site_A3": 22.5, "by_element": {"Ga": {"coordination": 3.6, "bond_A": 1.95, "bader_charge_e": 1.66}, "B": {"coordination": 2.7, "bond_A": 1.466, "bader_charge_e": 2.24}, "Sc": {"coordination": 4.3, "bond_A": 2.103, "bader_charge_e": 1.9}, "N": {"coordination": 2.8, "bond_A": 1.813, "bader_charge_e": -1.79}}}, "gap_eV": {"r²SCAN+rVV10": 2.08, "HSE06": 2.88}}}}, "lowest_free_path_found": {"search": "PET-MAD relaxed 10 paths, towards 1 reversed state. The one that was kept, by its r²SCAN+rVV10 top, began as the route by the layered hexagonal structure, taken by single columns. It has 19 high summits in PET-MAD, of which r²SCAN+rVV10 refined 1.", "barrier_meV_per_formula_unit": {"r²SCAN+rVV10": 64.3, "r²SCAN": 62.1, "PBEsol": 57.9, "LDA": 60.3, "HSE06": 58.2}, "r²SCAN+rVV10": {"barrier_eV_per_cell": 3.09, "barrier_over_the_lowest_uniform_one": 0.25, "columns_at_the_top": {"under a fifth of the way": 11, "on their way": 1, "over four fifths of the way": 12}}, "top": {"r²SCAN+rVV10": {"a_A": 3.25, "c_A": 5.001, "c_over_a": 1.539, "mean_u": 0.5023, "least_and_most_buckling_of_a_column_A": [-0.75, 0.81], "volume_per_cation_site_A3": 22.88, "by_element": {"Ga": {"coordination": 3.9, "bond_A": 1.945, "bader_charge_e": 1.65}, "B": {"coordination": 3.4, "bond_A": 1.562, "bader_charge_e": 2.24}, "Sc": {"coordination": 4.1, "bond_A": 2.098, "bader_charge_e": 1.91}, "N": {"coordination": 3.1, "bond_A": 1.845, "bader_charge_e": -1.78}}}, "gap_eV": {"r²SCAN+rVV10": 2.09, "HSE06": 2.95}}}, "changes": {"from": "GaN with Sc on 25% of the cation sites, stress-free", "the barrier to uniform reversal by the layered hexagonal structure, in meV per formula unit": {"r²SCAN+rVV10": -14.2, "r²SCAN": -21.6, "PBEsol": -16.2, "LDA": -22.5, "HSE06": -16.0, "methods_agree_on_the_sign": "yes"}, "the barrier on the lowest free path found, in meV per formula unit": {"r²SCAN+rVV10": -31.1, "r²SCAN": -28.6, "PBEsol": -30.8, "LDA": -34.1, "HSE06": -29.9, "methods_agree_on_the_sign": "yes"}, "the polarisation that reverses by the layered hexagonal structure, in μC/cm²": {"r²SCAN+rVV10": 0.9, "r²SCAN": 1.3, "PBEsol": 1.0, "LDA": 0.7, "methods_agree_on_the_sign": "yes"}}, "r²SCAN+rVV10_structure_at_the_top_by_the_layered_hexagonal_structure": {"cell_A": [[9.898, 0.0, 0.0], [0.0, 11.429, 0.0], [0.0, 0.0, 9.548]], "fractional_positions": {"Ga": "0.9961 0.0128 0.9733; 0.1660 0.2571 0.9779; 0.0054 0.1649 0.2133; 0.1548 0.4231 0.2144; 0.9972 0.9931 0.4751; 0.9950 0.1918 0.7272; 0.9941 0.4921 0.9383; 0.1632 0.9152 0.2320; 0.9884 0.5010 0.5105; 0.1475 0.7458 0.4770; 0.0030 0.6672 0.7301; 0.1639 0.9271 0.7162; 0.3310 0.1729 0.2375; 0.5091 0.4071 0.2398; 0.5201 0.2429 0.4839; 0.3409 0.4920 0.9834; 0.5091 0.7252 0.9714; 0.5018 0.9145 0.2270; 0.5128 0.7418 0.4750; 0.5043 0.9042 0.7206; 0.8274 0.2646 0.9930; 0.6725 0.1538 0.2138; 0.6834 0.9814 0.4787; 0.8335 0.2525 0.4475; 0.6768 0.1632 0.7352; 0.8451 0.7341 0.9735; 0.8489 0.9023 0.2159; 0.6859 0.5030 0.4659; 0.6889 0.6593 0.7210; 0.8433 0.9138 0.7341", "B": "0.0955 0.2788 0.4641; 0.1626 0.4148 0.7220; 0.0102 0.6741 0.2161; 0.7935 0.3955 0.7209; 0.6709 0.5045 0.9830; 0.8408 0.7452 0.4778", "Sc": "0.1607 0.7520 0.9701; 0.3366 0.0028 0.9659; 0.5088 0.2599 0.9696; 0.3398 0.0018 0.4756; 0.3235 0.1878 0.7040; 0.5130 0.4238 0.7150; 0.3259 0.6598 0.2347; 0.3199 0.4683 0.4673; 0.3238 0.6532 0.7122; 0.6730 0.9863 0.9690; 0.8479 0.4341 0.2214; 0.6850 0.6707 0.2293", "N": "0.9986 0.0037 0.2470; 0.1652 0.2479 0.1929; 0.0114 0.1840 0.4780; 0.1293 0.3913 0.4331; 0.9954 0.0171 0.6937; 0.1492 0.2879 0.7325; 0.9907 0.1780 0.9559; 0.1629 0.4231 0.9954; 0.0127 0.5461 0.2189; 0.1399 0.7460 0.2177; 0.9697 0.6754 0.4950; 0.1628 0.9100 0.4656; 0.0388 0.4922 0.7104; 0.1646 0.7629 0.7239; 0.0029 0.6516 0.9324; 0.1548 0.9312 0.9748; 0.3359 0.0013 0.2220; 0.5079 0.2426 0.2150; 0.3429 0.1822 0.4792; 0.5199 0.4130 0.4851; 0.3377 0.9993 0.7162; 0.5168 0.2510 0.7316; 0.3304 0.1781 0.9568; 0.5365 0.4416 0.9608; 0.3387 0.4797 0.2344; 0.5013 0.7518 0.2364; 0.3211 0.6568 0.4719; 0.5139 0.9078 0.4826; 0.3037 0.4650 0.7066; 0.5147 0.7286 0.7035; 0.3379 0.6551 0.9707; 0.5014 0.8882 0.9576; 0.6754 0.9864 0.2167; 0.8371 0.2439 0.2153; 0.6841 0.1521 0.4729; 0.8428 0.4145 0.4415; 0.6749 0.9954 0.7251; 0.8243 0.2775 0.7191; 0.6806 0.1635 0.9688; 0.8068 0.4339 0.9826; 0.6594 0.5006 0.2421; 0.8781 0.7375 0.1915; 0.7067 0.6779 0.4674; 0.8405 0.8796 0.4677; 0.7170 0.4924 0.6926; 0.8358 0.7523 0.7531; 0.6748 0.6360 0.9767; 0.8522 0.9074 0.9750"}}, "run_times": ["one route's r²SCAN+rVV10 relaxations and elastic bands in our DFT code, with starts and steps from PET-MAD (96 atoms): 1,060 s on 8 vCPUs (AMD EPYC).", "a search for paths with PET-MAD, and its r²SCAN+rVV10 saddles in our DFT code, 2 runs (96 atoms): 2,054 to 5,163 s each on 16 vCPUs (AMD EPYC).", "r²SCAN+rVV10 single points in our DFT code, with a search for lower electronic states and Bader charges (96 atoms): 538 s on 16 vCPUs (AMD EPYC).", "the phases, bands and saddle relaxed again in r²SCAN, in our DFT code, with steps from PET-MAD (96 atoms): 781 s on 8 vCPUs (AMD EPYC).", "r²SCAN single points in our DFT code, with a search for lower electronic states (96 atoms): 340 s on 16 vCPUs (AMD EPYC).", "the phases, bands and saddle relaxed again in PBEsol, in our DFT code, with steps from PET-MAD (96 atoms): 1,123 s on 8 vCPUs (AMD EPYC).", "PBEsol single points in our DFT code, with a search for lower electronic states (96 atoms): 68 s on 16 vCPUs (AMD EPYC).", "the phases, bands and saddle relaxed again in LDA, in our DFT code, with steps from PET-MAD (96 atoms): 1,277 s on 8 vCPUs (AMD EPYC).", "LDA single points in our DFT code, with a search for lower electronic states (96 atoms): 68 s on 16 vCPUs (AMD EPYC).", "HSE06 single points in our DFT code, with a search for lower electronic states (96 atoms): 40 s on one H200.", "r²SCAN+rVV10 single points in our DFT code, with a search for lower electronic states and Berry phases (96 atoms): 344 s on 16 vCPUs (AMD EPYC).", "r²SCAN single points in our DFT code, with a search for lower electronic states and Berry phases (96 atoms): 330 s on 16 vCPUs (AMD EPYC).", "PBEsol single points in our DFT code, with a search for lower electronic states and Berry phases (96 atoms): 147 s on 16 vCPUs (AMD EPYC).", "LDA single points in our DFT code, with a search for lower electronic states and Berry phases (96 atoms): 88 s on 16 vCPUs (AMD EPYC)."]}